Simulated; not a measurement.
{"formula": "Ba8IrIn2", "space_group": "C2/m", "property": "electric field gradients and quadrupole couplings", "method": {"name": "r²SCAN", "program": "dft", "known_error": "These runs use the DFT code's usual PAW data, as the ground state did."}, "notes": ["The gradients are for atoms at rest. Vzz is the tensor's principal value of largest size. A coupling is the size of eQVzz/h, for the isotope's tabulated quadrupole moment Q (Stone, IAEA, INDC(NDS)-0833, 2021). A site's number counts its element's sites in the structure's order.", "Spin–orbit coupling is left out, which can move the gradients at and beside Ir and In. In our tests it moved some heavy elements' by next to nothing, and Bi's in Bi₂Se₃ by over half.", "The gradients are those of the magnetic state, whose order, uneven filling of the orbitals or slight distortion can give a site a gradient or an asymmetry that the structure's symmetry forbids. Where it makes a site's atoms differ, the largest is given. An NQR line leaves out the hyperfine field of that order, which would split it.", "The remaining notes are on the crystal's structure and ground state.", "r²SCAN can give a metal moments that are too large, or that the real one lacks, and can choose the wrong order."], "caution": "Some of these results are doubtful; see the notes after them.", "structure": {"cell": {"a": 20.596, "b": 6.104, "c": 7.945, "beta": 109.45}, "sites": [["Ba", "4i", 0.0949, 0, 0.3896], ["Ba", "4i", 0.1437, 0, 0.9383], ["Ba", "4i", 0.2857, 0, 0.7222], ["Ba", "4i", 0.4811, 0, 0.2094], ["Ir", "2a", 0, 0, 0], ["In", "4i", 0.3211, 0, 0.3045]], "relaxed_in": "r²SCAN", "starting_structure": "a calculated one from the Alexandria database"}, "values": {"sites": {"Ba1": {"Vzz_1e21_V_per_m2": 6.26, "asymmetry": 0.44, "isotope": "137Ba", "quadrupole_coupling_size_MHz": 35.7, "highest_NQR_line_MHz": 18.4}, "Ba2": {"Vzz_1e21_V_per_m2": 4.52, "asymmetry": 0.84, "isotope": "137Ba", "quadrupole_coupling_size_MHz": 25.8, "highest_NQR_line_MHz": 14.4}, "Ba3": {"Vzz_1e21_V_per_m2": 5.36, "asymmetry": 0.7, "isotope": "137Ba", "quadrupole_coupling_size_MHz": 30.6, "highest_NQR_line_MHz": 16.5}, "Ba4": {"Vzz_1e21_V_per_m2": -5.2, "asymmetry": 0.31, "isotope": "137Ba", "quadrupole_coupling_size_MHz": 29.7, "highest_NQR_line_MHz": 15.1}, "Ir": {"Vzz_1e21_V_per_m2": -18.7, "asymmetry": 0.36, "Vzz_axis": "along b", "isotope": "191Ir", "quadrupole_coupling_size_MHz": 370, "highest_NQR_line_MHz": 189}, "In": {"Vzz_1e21_V_per_m2": 4.69, "asymmetry": 0.73, "isotope": "115In", "quadrupole_coupling_size_MHz": 87.6, "highest_NQR_line_MHz": 14.0}}}, "ground_state": {"method": "r²SCAN", "program": "dft", "energy_above_hull_meV_per_atom": 62, "magnetic_order": "ferromagnetic", "kind_of_order_is_decided_in_this_method": false}, "notes_on_the_results": {"notes": ["By Löwdin's projections in the DFT code, Ir's d orbitals hold 8.28 electrons, and dxy + dx²−y² − (dxz + dyz)/2 − dz² is −0.03, with z along the axis of Vzz. These counts move charge from anions to cations, so they compare only between sites with like neighbours, and to about 0.03 electron. A positive imbalance makes Vzz more positive, but uneven p orbitals, which aren't counted, often outweigh it.", "The gradient at Ir is less sure than the known error says.", "At Ba1, Ba2, Ba3, Ba4 and In, a coarser mesh of k-points may change the gradient by up to a quarter, or by 0.04 × 10²¹ V/m² where it is small.", "Where the asymmetry is near 1, Vzz's sign and axis say little."]}, "run_times": {"this_property": ["r²SCAN single point with electric field gradients (11 atoms, 432 k-points, spin-polarised): 3.1 min on 16 vCPUs (Intel Xeon).", "r²SCAN single point with electric field gradients on a coarser k-mesh as a check (11 atoms, 200 k-points, spin-polarised): 2.6 min on 16 vCPUs (Intel Xeon).", "r²SCAN single point (11 atoms, 200 k-points, spin-polarised): 70 s on 16 vCPUs (Intel Xeon).", "Together these used 1.8 vCPU-hours."]}}